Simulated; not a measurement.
{"formula": "Cu3NbSeS3", "space_group": "R3m", "property": "relaxed structure and formation energy", "method": {"name": "r²SCAN", "program": "dft", "known_error": "On compounds other than oxides and halides in our tests, it missed measured formation enthalpies by 0.06 eV per atom and volumes by 1.6% on average. Its competing phases and elements may have used any of our builds. Put on one zero, their energies agreed within 0.13 meV per atom in nine of ten, but about one magnetic run in fifty ended in another state."}, "notes": ["A learned potential took the relaxation's first steps, and DFT finished it. No distortion of lower symmetry was looked for, except any that an order of spins or orbitals brings, so the crystal may be unstable against one.", "The hull is built from a list of measured and predicted phases of these elements, in the same method. Most of those were relaxed by a learned potential and then loosely by DFT, which in a few left the potential's cell as it was.", "In our tests the cohesive energies of 22 transition metals missed by 0.4 eV per atom on average, and a compound carries its elements' errors in proportion.", "The formation energy is relative to fcc Cu, bcc Nb, trigonal Se and orthorhombic S₈.", "Our list of phases has no other structure of this formula, so none was compared.", "r²SCAN puts Cu's and Ag's filled d levels too high, so such a compound's gap is typically 0.6 to 1.1 eV too narrow, and can close."], "values": {"formation_energy_eV_per_atom": -0.691, "energy_above_hull_meV_per_atom": 0, "cohesive_energy_eV_per_atom": 4.38, "band_gap_eV": 1.73, "gap_is_direct": false, "least_direct_gap_eV": 2.18, "density_g_per_cm3": 4.51, "volume_Å3_per_atom": 21.12, "magnetic_order": "none", "dimensions_of_bonding": 3, "is_polar": true, "nearest_neighbours_Å": {"Nb–S": 2.31, "Cu–S": 2.33, "Nb–Se": 2.44}, "neighbours": {"Cu": "3 S (1 at 2.33 and 2 at 2.35 Å), 1 Se at 2.49 Å and 2 Nb at 2.75 and 2.78 Å [CuS₃Se tetrahedron]", "Nb": "3 S at 2.31 Å, 1 Se at 2.44 Å and 6 Cu (3 at 2.75 and 3 at 2.78 Å) [NbS₃Se tetrahedron]", "Se": "1 Nb at 2.44 Å and 3 Cu at 2.49 Å", "S": "1 Nb at 2.31 Å and 3 Cu (1 at 2.33 and 2 at 2.35 Å)"}, "shortest_distances_of_other_pairs_Å": {"Cu–Cu": 3.87}, "lowest_mixture_of_other_formulas": [{"formula": "Cu3NbS4", "space_group": "P-43m", "share_of_atoms": 0.5, "formation_energy_eV_per_atom": -0.715, "structure_is_from": "the Materials Project"}, {"formula": "Cu3NbSe2S2", "space_group": "Cmm2", "share_of_atoms": 0.5, "formation_energy_eV_per_atom": -0.665, "structure_is_from": "the Materials Project"}], "energy_above_that_mixture_meV_per_atom": -1}, "structure": {"cell": {"a": 7.885, "c": 9.412}, "sites": [["Cu", "9b", 0.1637, 0.8363, 0], ["Nb", "3a", 0, 0, 0.1705], ["Se", "3a", 0, 0, 0.4296], ["S", "9b", 0.1743, 0.8257, 0.7528]], "relaxed_in": "r²SCAN", "before_relaxation": {"source": "a calculated one from the Open Quantum Materials Database", "space_group": "R3m", "cell": {"a": 7.87, "c": 9.511}, "sites": [["Cu", "9b", 0.1636, 0.8364, 0], ["Nb", "3a", 0, 0, 0.1705], ["Se", "3a", 0, 0, 0.4288], ["S", "9b", 0.1725, 0.8275, 0.7547]]}}, "notes_on_the_results": {"notes": ["Through its 1 Se and 3 S, Cu shares edges with 2 Nb, and corners with 8 Cu (Cu–S/Se–Cu 108 to 112°). Through its 1 Se and 3 S, Nb shares edges with 6 Cu.", "The relaxed crystal is itself among the listed phases, one from OQMD.", "No moments survive from a start with parallel spins.", "The band gap is indirect, from the zone-boundary point k = (0, 1, 0.5) to the zone-boundary point k = (0.5, 0, 0.5). The least direct gap lies at the zone-boundary point k = (0.5, 0, 0.5). Here k is in the reciprocal axes of the conventional cell."]}, "run_times": {"relaxation_and_ground_state": ["The learned potential PET-MAD, first guess at the structure, which DFT may not use (8 atoms): 15 s on 4 vCPUs (AMD EPYC).", "r²SCAN single point, 2 runs (8 atoms): 12 s (54 k-points, spin-polarised) and 14 s (256 k-points) on 4 vCPUs (AMD EPYC).", "r²SCAN relaxation (8 atoms, 54 k-points, 5 steps): 15 s on 4 vCPUs (AMD EPYC).", "r²SCAN single point with band energies, 3 runs (8 atoms, 54 k-points): from 11 s (bands at 24 k-points) to 20 s (bands at 69 k-points) on 4 vCPUs (AMD EPYC), summing to 47 s.", "Together these used 6.9 vCPU-minutes."]}}